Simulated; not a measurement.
{"formula": "TiRh4", "space_group": "I4/m", "property": "Bader charges", "method": {"name": "r²SCAN, with Bader's analysis of the density", "program": "our DFT code", "known_error": "In our tests on over 100 crystals, our DFT code's and VASP's mean charges of an element differed by 0.01 e in the median, and by about 0.3 e at most, in perchlorates, where our DFT code's match a calculation with all the electrons."}, "notes": ["A Bader charge is not an oxidation state: in a salt it's usually smaller, and in an alloy it also counts how the atoms share the space.", "Our own script averages the atoms' charges, and gives any maximum of the density on a bond between two like atoms of a non-metal or metalloid to those atoms.", "Electrons between the atoms, as in an electride, count as an atom's unless the density has a maximum there."], "structure": {"cell": {"a": 6.005, "c": 3.877}, "sites": [["Ti", "2a", 0, 0, 0], ["Rh", "8h", 0.1967, 0.3966, 0]], "relaxed_in": "r²SCAN", "starting_structure": "a calculated one from the Alexandria database"}, "values": {"mean_charges_e": {"Ti": 1.54, "Rh": -0.39}, "mean_basin_volumes_Å3": {"Ti": 8.9, "Rh": 15.2}}, "ground_state": {"method": "r²SCAN", "program": "our DFT code", "energy_above_hull_meV_per_atom": 74, "magnetic_order": "none"}, "run_times": {"this_property": ["Our DFT code, r²SCAN single point with Bader charges (5 atoms, 1,215 k-points): 20 s on 4 vCPUs (Intel Xeon)."]}}